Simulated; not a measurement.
{"formula": "Si2(CN2)N2", "space_group": "Aea2", "property": "point defect", "of": {"defect": "Fe on C's site"}, "method": {"name": "DD-RSH-CAM supercell at one k-point, with the atoms relaxed from where r²SCAN left them after a search in PBEsol, and corrected for its size", "program": "VASP 6.6.1, with our DFT code for the band gap and the permittivities, and pydefect 0.10.1 for the correction", "known_error": "Only four levels of V to Ni in semiconductors were checked, which were 0.5 eV from measured ones on average and up to 1.2; those tests had no relaxation in the hybrid. This method failed a later check on 3d metals on a host atom's site, though it would have passed without the cases in Ge. It missed 4 of 13 measured levels, and we allowed at most a fifth. With each missed one put at a band edge, it was off by 27% of the gap on average, and a guess of mid-gap by 28%. That leaves out 32 more, which it hadn't settled or hadn't been run for. Of the 8 in hosts other than Ge it missed 1, and was off by 19%, against that guess's 23%."}, "notes": ["Charges from +2 to −4 were calculated, in a supercell of 84 atoms whose images lie 10.9 Å apart. There, at one mean-value k-point, away from Γ, VASP relaxed 47 defect structures with PBEsol, and then, with r²SCAN, the best at each charge that the defect held. A relaxation stops, often at its first step in the second functional, once it is predicted to gain under 4 meV more in the first or 8 meV in the second, and that gain is counted. One that runs out of steps may have up to 50 meV left. The size correction (after Kumagai and Oba) uses a static permittivity of 4.9 to 8.8 by axis.", "Only the nearest neighbours are listed, so longer bonds may be left out.", "The remaining notes are on the crystal's structure and ground state.", "The gap in r²SCAN is typically 20 to 30% too narrow, by our tests."], "caution": "Some of these results are doubtful; see the notes after them.", "values": {"stable_charges": null, "transition_levels": null}, "structure": {"cell": {"a": 5.469, "b": 13.925, "c": 4.85}, "sites": [["Si", "8b", 0.0971, 0.2023, 0], ["C", "4a", 0, 0, 0.0489], ["N", "8b", 0.0286, 0.0856, 0.0551], ["N", "8b", 0.1257, 0.2281, 0.6543]], "relaxed_in": "r²SCAN", "starting_structure": "a calculated one from the Materials Project"}, "ground_state": {"method": "r²SCAN", "program": "our DFT code", "energy_above_hull_meV_per_atom": 85, "magnetic_order": "none"}, "notes_on_the_results": {"notes": ["The defect's levels aren't settled, since at a charge of +2 a run didn't finish or didn't settle. The study goes on without counting those runs of the defect, so none of the numbers below is settled.", "VASP then relaxed the perfect cell and seven of the defect's structures in DD-RSH-CAM, on the same lattice. The perfect cell's atoms moved by up to 0.06 Å, which gained 0.23 eV, and the defect's structures were given the same moves beforehand. The valence-band top is the perfect cell's highest level, moved by r²SCAN's step from its k-point to the true top. The gap of 7.46 eV is DD-RSH-CAM's by our DFT code on r²SCAN's structure, plus the 0.02 eV by which relaxing widened it at the cell's k-point. DD-RSH-CAM's share of exact exchange falls from 100% at short range to 30% at long range, which is the inverse of the crystal's electronic permittivity, and is half way between at 0.4 Å.", "As the Fermi level rises through the gap, the defect's charge goes from +2 to +1, then 0, then −1, then −3, then −4. (+2/+1) lies 0.46 eV above the valence-band top and 7.00 eV below the conduction-band bottom. (+1/0) lies 2.26 eV above the valence-band top and 5.20 eV below the conduction-band bottom. (0/−1) lies 3.86 eV above the valence-band top and 3.60 eV below the conduction-band bottom. (−1/−3) lies 6.08 eV above the valence-band top and 1.38 eV below the conduction-band bottom. It takes more than one electron at once (negative U), and there the charge −2 lies 0.28 eV higher. (−3/−4) lies 7.02 eV above the valence-band top and 0.45 eV below the conduction-band bottom.", "Counting from the valence-band top, the study from r²SCAN's energies, in HSE06's gap of 5.8 eV, has (+1/0) at 1.30 eV; (0/−1) at 3.27 eV; (−1/−2) at 4.13 eV; (−2/−3) at 5.30 eV. That puts (+1/0) 4.47 eV, (0/−1) 2.51 eV, (−1/−2) 1.64 eV and (−2/−3) 0.47 eV below HSE06's conduction-band bottom.", "At a charge of −3, with three unpaired electrons and 87% of the atoms' spin on one Fe, it has 2 N at 1.81 to 1.84 Å, where C had 2 N at 1.19 Å, and lies 1.1 Å off the site, and one N atom has moved 0.9 Å away from the defect's site. At a charge of −1, with five unpaired electrons and 91% of the atoms' spin on one Fe, it has 2 N at 1.74 Å, where C had 2 N at 1.19 Å, and lies 0.9 Å off the site. At a charge of −4, with four unpaired electrons and 85% of the atoms' spin on one Fe, it has 2 N at 1.83 Å, where C had 2 N at 1.19 Å, and lies 1.7 Å off the site, and one C atom has moved 0.9 Å towards the defect's site. At a charge of 0, with four unpaired electrons and 75% of the atoms' spin on one Fe, it has 3 N at 1.83 to 2.20 Å, where C had 2 N at 1.19 Å, and lies 1.1 Å off the site. At a charge of +1, with three unpaired electrons and 78% of the atoms' spin on one Fe, it has 3 N at 1.78 to 2.08 Å, where C had 2 N at 1.19 Å, and lies 1.1 Å off the site.", "The defect's own relaxation in DD-RSH-CAM gained 1.45 eV at +2, 0.55 eV at +1, 0.49 eV at 0, 0.25 eV at −1, 0.79 eV at −2, 0.58 eV at −3 and 0.39 eV at −4.", "At a charge of −1 the defect can capture a hole from the valence-band top, which frees 3.86 eV. Its luminescence isn't settled, since its levels aren't, so these numbers are only for information. The atoms then move, by 2.3 amu^½ Å in mass-weighted distance, and give 0.93 eV to phonons, so the emission peaks at 2.93 eV. Of that relaxation, 0.26 eV is the correction for the cell's size, mostly for the ions' polarisation beyond it. The motion and its forces are only those within the cell. By the forces that set off that motion, the phonons' mean energy is 84 meV, and so the Huang–Rhys factor is 11. That makes the band 0.66 eV wide at half its height in the cold, and 0.69 eV at 300 K. The two states' parabolas cross 2.3 eV up, which is the classical barrier to capture without light. Any error in DD-RSH-CAM's gap passes into these energies.", "At a charge of +2 at least one starting structure didn't settle, or rearranged the whole cell, and is left out. Where Fe has a partly filled d or f shell, its levels are less sure, since its starting structures and spins come from semilocal functionals, and a hybrid too can misplace such a shell. At a charge of +2 the host's own atoms have taken moments in the hybrid, which the runs without spin lack. That can make it far too stable, so these levels and energies can't be trusted.", "No functional gave this defect settled charges or levels, so there are none to compare.", "Across a series of dopants on C's site in this crystal, r²SCAN, HSE06 and DD-RSH-CAM only partly agree on the trend of the levels that all three give as values. Among 9 dopants, 21 pairs of those levels have the same charges and lie at least 5% of the gap apart in some functional, and all three put 16 of these pairs in the same order. That leaves out any level that one of them doesn't settle, on which they may agree less. On whether a dopant can turn positive, negative, both or neither anywhere in the gap, they agree for 4 of the 6 whose stable charges all three give."]}, "run_times": {"this_property": ["Our DFT code, r²SCAN DFPT permittivity and Born charges with their ground state (14 atoms, 75 k-points, further k-points of its own for the field's response): 8 s on 16 vCPUs (AMD EPYC).", "Our DFT code, RPA@r²SCAN dielectric matrix at one q-point with its ground state (14 atoms, 6 k-points, 770 empty bands, 150 eV screening cutoff): 28 s on 16 vCPUs (AMD EPYC).", "Our DFT code, DD-RSH-CAM single point (14 atoms, 36 k-points): 24 s on 16 vCPUs (AMD EPYC).", "Our DFT code, DD-RSH-CAM's screened stand-in single point with band energies (14 atoms, 36 k-points, bands at 5 k-points): 42 s on 16 vCPUs (AMD EPYC).", "Our DFT code, r²SCAN single point (14 atoms, 75 k-points): 8 s on 4 vCPUs (AMD EPYC).", "Our DFT code, HSE06 single point with band energies (14 atoms, 36 k-points, bands at 5 k-points): 26 s on 16 vCPUs (AMD EPYC).", "Our DFT code, r²SCAN single point with band energies (14 atoms, 144 k-points, bands at 4 k-points): 12 s on 4 vCPUs (AMD EPYC).", "Our DFT code, r²SCAN DFPT Γ-point phonons, permittivity and Born charges with their ground state (14 atoms, 75 k-points, further k-points of its own for the field's response): 12 s on 16 vCPUs (AMD EPYC).", "pydefect, finite-size charge corrections, 61 runs: 1 to 4 s each on 4 vCPUs, summing to 2.3 min.", "Its runs, timed or not, include those on the perfect crystal, and the semilocal search for the defect's structures."]}}